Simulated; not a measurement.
{"formula": "Na3BaSr2Sb2As", "space_group": "Amm2", "property": "refractive index and optical absorption", "method": {"name": "r²SCAN+rVV10 by independent particles, moved to HSE06's gap, without excitons, local fields, phonons or spin–orbit coupling", "program": "dft", "known_error": "In our tests on 54 crystals with direct gaps over 1.2 eV, it missed the refractive index measured below the gap by 3% on average, while Abbe numbers were about a quarter too high, and absorption near the edge was often only half the measured."}, "notes": ["If p, d or f levels of Sb form a band edge, spin–orbit coupling mixes them, which can brighten a weak or forbidden transition, though not one that parity forbids, and can shrink the spread between polarisations.", "The onsets share the error of HSE06's gap. In our tests on 150 semiconductors to which it gave 1 to 4 eV, HSE06 missed the measured gap by 0.3 eV on average, and was up to about 1 eV too narrow in ionic ones.", "The remaining notes are on the crystal's structure and ground state.", "The gap in r²SCAN+rVV10 is typically 20 to 30% too narrow, by our tests."], "caution": "Some of these results are doubtful; see the notes after them.", "values": {"refractive_index_at_long_wavelengths": 2.84, "electronic_permittivity": 8.04, "refractive_index_at_589_nm": 3.65, "refractive_index_at_589_nm_by_polarisation": {"along a": 3.54, "along b": 3.75, "along c": 3.69}, "birefringence_at_long_wavelengths": 0.012, "birefringence_at_589_nm": 0.207, "abbe_number": null, "onset_of_direct_absorption_at_1_per_μm_eV": 1.68, "onset_above_band_gap_eV": 0.1, "onset_of_direct_absorption_at_10_per_μm_eV": 2.12, "direct_absorption_at_589_nm_per_μm": 9.5, "efficiency_of_an_ideal_solar_cell_0.5_μm_thick_by_direct_absorption_percent": 27.5}, "structure": {"cell": {"a": 4.828, "b": 14.314, "c": 8.109}, "sites": [["Na", "2a", 0, 0, 0], ["Na", "4d", 0, 0.1173, 0.3503], ["Ba", "2b", 0.5, 0, 0.6416], ["Sr", "4e", 0.5, 0.2006, 0.0358], ["Sb", "4d", 0, 0.1715, 0.7377], ["As", "2b", 0.5, 0, 0.2261]], "relaxed_in": "r²SCAN+rVV10", "starting_structure": "a calculated one from the Open Quantum Materials Database"}, "ground_state": {"method": "r²SCAN+rVV10", "program": "dft", "energy_above_hull_meV_per_atom": 16, "magnetic_order": "none"}, "notes_on_the_results": {"notes": ["Every transition is moved up by 0.18 eV, which makes the least direct gap 1.58 eV, as in HSE06. That is also its band gap.", "The transition across r²SCAN+rVV10's least direct gap, at Γ, is weak: its Kane energy 2|p|²/m is 0.64 eV, as a mean over polarisations (1.9 along a, 0.00 along b and 0.00 along c). The first transition at that point whose mean Kane energy is 1 eV or more lies 0.16 eV higher.", "Some polarisation reaches 1 per μm at 1.61 eV, and at 1.95 eV all of them do, a spread of 0.34 eV. By axis, it is first reached at 1.61 eV along a, 1.95 eV along b and 1.90 eV along c.", "Up to 9 eV, the mean ε₂, smoothed by 0.1 eV, has a peak of 13 at 3.2 eV.", "Light of 589 nm lies above the direct gap, so the index there is the real part of a complex one, which we haven't tested and which can change fast with the wavelength. The mean index rises by 0.4840 from 656 to 486 nm, for an Abbe number of 5.5, which doesn't count, since the crystal absorbs at or near those wavelengths.", "Sunlight (AM1.5G) offers 26.2 mA/cm² above the band gap of 1.58 eV, of which a film 500 nm thick on a mirror, with no reflection at its front, absorbs 23.3. With only the radiative loss of a perfect absorber with that gap, a film's efficiency would be 27.5%.", "Spin–orbit coupling, which is left out, narrows the least direct gap by 0.10 eV, and may move the onsets by as much."]}, "run_times": {"this_property": ["HSE06 single point with band energies (9 atoms, 48 k-points, bands at 4 k-points): 26 s on 16 vCPUs (Intel Xeon).", "r²SCAN+rVV10 single point with independent-particle optics (9 atoms, 60 k-points, 116 bands, k·p interpolation between the k-points): 45 s on 4 vCPUs (AMD EPYC).", "r²SCAN+rVV10 single point with independent-particle optics (9 atoms, 60 k-points, 1 k-point for the optics, 30 empty bands): 26 s on 4 vCPUs (AMD EPYC).", "Together these used 12 vCPU-minutes."]}}